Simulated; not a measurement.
{"formula": "GaAlO3", "space_group": "C2/m", "property": "electronic permittivity and Born charges", "method": {"name": "HSE06 perturbation theory, with the ions held, on the structure from r²SCAN", "program": "dft", "known_error": "In our tests of HSE06 on 19 crystals without moments, the electronic permittivity was typically 2% from the measured one, and at worst 35% too low."}, "notes": ["The indices and the reflectance, at normal incidence, hold well below the gap and above the vibrations, and the polarisability is by Clausius and Mossotti's relation. A single permittivity is a mean over directions, and the single index and the reflectance follow from the mean electronic permittivity. The principal indices are listed lowest first, and the birefringence is their spread.", "Tensors have x along a and y in the plane of a and b, and a Born tensor is that of the atom at its site's listed position, with a row for each direction of the field. An element's sites are numbered in the structure's order.", "The structure's stability wasn't tested in HSE06.", "The remaining notes are on the crystal's structure and ground state.", "The gap in r²SCAN is typically 20 to 30% too narrow, by our tests."], "values": {"electronic_permittivity": 3.24, "refractive_index": 1.8, "principal_refractive_indices": [1.78, 1.802, 1.822], "birefringence": 0.042, "reflectance_below_the_gap": 0.082, "electronic_polarisability_Å3_per_formula_unit": 5.02, "electronic_permittivity_tensor": [[3.18, 0, -0.04], [0, 3.25, 0], [-0.04, 0, 3.3]], "born_charges_e": [{"site": "Ga", "mean": 2.83, "tensor": [[2.7, 0, -0.17], [0, 2.89, 0], [-0.13, 0, 2.91]]}, {"site": "Al", "mean": 3.1, "tensor": [[3.11, 0, 0.2], [0, 3.14, 0], [0.08, 0, 3.04]]}, {"site": "O1", "mean": -1.94, "tensor": [[-1.54, 0, -0.03], [0, -1.97, 0], [-0.01, 0, -2.32]]}, {"site": "O2", "mean": -2.07, "tensor": [[-2.12, 0, 0.17], [0, -1.88, 0], [0.23, 0, -2.21]]}, {"site": "O3", "mean": -1.92, "tensor": [[-2.15, 0, -0.18], [0, -2.18, 0], [-0.18, 0, -1.42]]}]}, "structure": {"cell": {"a": 12.003, "b": 2.954, "c": 5.724, "beta": 104.26}, "sites": [["Ga", "4i", 0.0915, 0, 0.2969], ["Al", "4i", 0.3399, 0, 0.1816], ["O", "4i", 0.1651, 0, 0.6174], ["O", "4i", 0.1751, 0, 0.0611], ["O", "4i", 0.4988, 0, 0.2409]], "relaxed_in": "r²SCAN", "starting_structure": "an ordered model of a disordered alloy, made by putting other elements into a structure from the Materials Project or the Crystallography Open Database and relaxing it with the learned potential PET-OMat"}, "ground_state": {"method": "r²SCAN", "program": "dft", "energy_above_hull_meV_per_atom": 2, "magnetic_order": "none"}, "run_times": {"this_property": ["HSE06 single point (10 atoms, 24 k-points): 4 s on 16 vCPUs (AMD EPYC).", "HSE06 DFPT permittivity and Born charges with their ground state, 2 runs (10 atoms): 2.6 min (24 k-points) and 18 min (96 k-points) on 16 vCPUs (AMD EPYC).", "Together these used 5.5 vCPU-hours."]}}